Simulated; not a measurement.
{"formula": "Cs2TeBr6", "space_group": "Fm-3m", "property": "relaxed structure and ground state", "method": {"name": "r²SCAN0", "program": "dft", "in_general": "The crystal is relaxed with density functional theory in a plane-wave PAW code, using r²SCAN0, a hybrid of r²SCAN with a quarter of exact exchange, with spin. DFT starts from a learned potential's guess (PET-MAD or PET-OMat) where that lies near the starting structure, and from the starting structure too where the guess goes far. A few collinear magnetic orders are tried wherever a moment survives, and the relaxation keeps the starting symmetry unless such an order lowers it. All this is at 0 K, for perfectly ordered crystals, without zero-point energy, spin–orbit coupling, a Hubbard U or long-range dispersion forces. Here r²SCAN relaxes each crystal first and searches its magnetic orders. r²SCAN0 then relaxes it again on a coarser k-mesh, and its energy is corrected to the usual mesh by the change that r²SCAN shows between the two. In HSE06, where we tested it, that leaves an error of about 2 meV per atom in an insulator, and up to 20 in a metal. Where both functionals give a crystal no moments and a gap of over 0.15 eV, and r²SCAN shows that the coarser mesh displaces its structure, that is corrected in the same way."}, "values": {"volume_Å3_per_atom": 37.32, "density_g_per_cm3": 4.32, "formation_energy_eV_per_atom": -1.253, "band_gap_eV": 3.45, "least_direct_gap_eV": 3.7, "magnetic_order": "none"}, "structure": {"cell": {"a": 11.034}, "sites": [["Cs", "8c", 0.25, 0.25, 0.25], ["Te", "4a", 0, 0, 0], ["Br", "24e", 0.2447, 0, 0]], "relaxed_in": "r²SCAN0", "starting_structure": "a measured one from the Crystallography Open Database", "before_relaxation": {"space_group": "Fm-3m", "cell": {"a": 10.873}, "sites": [["Cs", "8c", 0.25, 0.25, 0.25], ["Te", "4a", 0, 0, 0], ["Br", "24e", 0.2486, 0, 0]]}}, "measured": ["Measured at an unlisted temperature: a = 10.873 Å (Zeitschrift für Naturforschung B 42, 1273, 1987; COD 7222860). The relaxed volume is 4.5% larger. In the measured cell, the relaxed fractional coordinates put every atom within 0.05 Å of its measured place."], "notes_on_the_results": {"notes": ["Relaxed Cs₂TeBr₆: space group Fm-3m, 9 atoms in the primitive cell, 37.32 Å³ per atom, 4.32 g/cm³", "Neighbours: Cs has 12 Br at 3.90 Å [CsBr₁₂ cuboctahedron]. Te has 6 Br at 2.70 Å [TeBr₆ octahedron]. Br has 1 Te at 2.70 Å and 4 Cs at 3.90 Å.", "Formation energy: −1.253 eV per atom, from bcc Cs (space group Im-3m), trigonal Te (space group P3_121) and solid Br₂ (space group Cmce).", "Magnetism: no moments.", "r²SCAN had relaxed the crystal to 37.71 Å³ per atom.", "Band gap (r²SCAN0): 3.45 eV, indirect, from W to L. The least direct gap is 3.70 eV, at L. On this structure r²SCAN's gap is 2.29 eV, and its least direct gap is 2.52 eV."]}, "run_times": {"this_calculation": ["r²SCAN single point, 3 runs (9 atoms): from 3 s (16 k-points) to 12 s (3×3×3 k-mesh, spin-polarised) on 4 vCPUs (Intel Xeon), summing to 26 s.", "r²SCAN relaxation, 2 runs (9 atoms): 19 s (5×5×5 k-mesh, 2 steps) and 27 s (3×3×3 k-mesh, 4 steps) on 4 vCPUs (Intel Xeon).", "r²SCAN0 relaxation (9 atoms, 16 k-points, 5 steps): 2.7 min on 16 vCPUs (AMD EPYC).", "r²SCAN single point with band energies, 2 runs (9 atoms, 3×3×3 k-mesh): 6 s (bands at 13 k-points) and 10 s (bands at 22 k-points) on 4 vCPUs (Intel Xeon).", "r²SCAN0 single point with band energies (9 atoms, 3×3×3 k-mesh, bands at 2 k-points): 49 s on 16 vCPUs (AMD EPYC).", "Together these used 62 vCPU-minutes."]}}